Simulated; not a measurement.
{"formula": "HfZr2Se6", "space_group": "P-31m", "property": "spin–orbit splittings at the band edges", "method": {"name": "r²SCAN with spin–orbit coupling", "program": "dft", "known_error": "In our tests on 11 semiconductors with no atom heavier than tellurium, r²SCAN's split-off energies were typically 5% under the measured ones (in Carrier and Wei, arXiv:cond-mat/0403409), while its gaps are usually too narrow, and its spin splittings have had only one test against measurement (Sakano et al., arXiv:1205.3005)."}, "notes": ["The bands, and so the gap, were made self-consistent with spin–orbit coupling, with no atom moved.", "The crystal has an inversion, which with time reversal keeps every level twofold, so no band's spins are split.", "The remaining notes are on the crystal's structure and ground state.", "With spin–orbit coupling a gap in r²SCAN+rVV10 is usually too narrow, so it needn't be nearer the real one than the gap without."], "caution": "The crystal's structure or ground state is in some doubt; see the notes after the results.", "structure": {"cell": {"a": 6.54, "c": 6.192}, "sites": [["Hf", "1a", 0, 0, 0], ["Zr", "2c", "1/3", "2/3", 0], ["Se", "6k", 0.3306, 0, 0.2528]], "relaxed_in": "r²SCAN+rVV10", "starting_structure": "a calculated one from the Alexandria database"}, "values": {"r²SCAN_gap_without_the_coupling_eV": 0.67, "r²SCAN_gap_with_the_coupling_eV": 0.53, "valence_top_at": "Γ", "conduction_bottom_at": "L", "valence_split_off_energy_eV": 0.49, "valence_spin_splitting_meV": 0, "valence_spin_splitting_coefficient_α_eV_Å": 0, "conduction_spin_splitting_meV": 0, "conduction_spin_splitting_coefficient_α_eV_Å": 0}, "ground_state": {"method": "r²SCAN+rVV10", "program": "dft", "energy_above_hull_meV_per_atom": 0, "magnetic_order": "none"}, "notes_on_the_results": {"notes": ["Without the coupling, the valence edge at Γ has three levels within 34 meV. With it, the second pair of levels there lies 16 meV lower than the first, and the third 501 meV lower. That fits one threefold level which the crystal field has split, with a split-off energy of 492 meV, though the levels' orbitals weren't examined.", "Without the coupling, the conduction edge isn't a threefold level that lies clear of the other bands, so it gets no split-off energy.", "The remaining notes are on the crystal's structure and ground state.", "At its size, the gap in r²SCAN+rVV10 is typically 20 to 40% too narrow, by our tests, and can be under half the real one."]}, "run_times": {"this_property": ["r²SCAN single point, 2 runs (9 atoms): 9 s (4×4×4 k-mesh) and 12 s (192 k-points) on 4 vCPUs (AMD EPYC).", "r²SCAN single point with band energies, 3 runs (9 atoms, 5×5×5 k-mesh): from 12 s (bands at 21 k-points) to 22 s (bands at 81 k-points) on 4 vCPUs (AMD EPYC), summing to 48 s.", "r²SCAN+SOC single point with band energies (9 atoms, 80 k-points, with a search for the band edges over many further k-points): 8 s on 16 vCPUs (AMD EPYC).", "Together these used 6.7 vCPU-minutes."]}}